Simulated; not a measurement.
{"series": "Al0.67Sc0.33N with 8 X on cation sites, in a cell of 48 formula units, as a film at +1% strain", "what_changes": "the element X", "about": "These values are gathered from the members' own records, and the series may have further members that aren't given here. A pair of members is compared in the methods that have both. The methods disagree on it if two put it in opposite orders, each by more than any stated margin, and it's otherwise too close to tell if one is within that margin. Signs are counted likewise. A percentage is null where the mean size is within the margin. Agreement between methods doesn't show that they're right.", "quantities": [{"quantity": "the wurtzite phase's gap, in eV", "methods_and_checks": ["DFT, from structures that the learned potential PET-MAD proposed. Each semilocal functional has its own relaxations, and any other method is a single point on those of r²SCAN+rVV10. A film is a bulk cell, strained from its own composition's stress-free wurtzite phase. The gap counts a defect's level. The nearest checks against measurements follow. The HSE06 gap, against AlScN, AlBN, AlYN and ZnMgO films: 12% off on 13 values (mark 10%); the changes are 39% off; 7 of 8 go the right way. This missed our marks."], "members": [{"member": "B", "r²SCAN+rVV10": 2.35, "r²SCAN": 2.32, "PBEsol": 2.04, "LDA": 2.01, "HSE06": 3.2}, {"member": "Y", "r²SCAN+rVV10": 2.91, "r²SCAN": 3.01, "PBEsol": 2.32, "LDA": 2.18, "HSE06": 3.7}, {"member": "La", "r²SCAN+rVV10": 2.44, "r²SCAN": 2.46, "PBEsol": 2.06, "LDA": 2.08, "HSE06": 3.2}, {"member": "Ga", "r²SCAN+rVV10": 3.47, "r²SCAN": 3.52, "PBEsol": 2.99, "LDA": 2.93, "HSE06": 4.33}], "agreement": {"margin": 0.03, "all methods": {"on_each_member's_sign": {"agree": 4, "disagree": 0}, "on_each_pair's_order": {"agree": 5, "disagree": 0, "too_close_to_tell": 1}}, "r²SCAN against r²SCAN+rVV10": {"on_each_member's_sign": {"agree": 4, "disagree": 0}, "on_each_pair's_order": {"agree": 6, "disagree": 0}, "mean_difference": 0.035, "mean_absolute_difference_as_percent_of_the_mean_size": 1.8, "mean_absolute_difference_in_changes_between_members_as_percent_of_their_mean_size": 11.0}, "PBEsol against r²SCAN+rVV10": {"on_each_member's_sign": {"agree": 4, "disagree": 0}, "on_each_pair's_order": {"agree": 5, "disagree": 0, "too_close_to_tell": 1}, "mean_difference": -0.44, "mean_absolute_difference_as_percent_of_the_mean_size": 15.8, "mean_absolute_difference_in_changes_between_members_as_percent_of_their_mean_size": 24.5}, "LDA against r²SCAN+rVV10": {"on_each_member's_sign": {"agree": 4, "disagree": 0}, "on_each_pair's_order": {"agree": 6, "disagree": 0}, "mean_difference": -0.493, "mean_absolute_difference_as_percent_of_the_mean_size": 17.6, "mean_absolute_difference_in_changes_between_members_as_percent_of_their_mean_size": 35.2}, "HSE06 against r²SCAN+rVV10": {"on_each_member's_sign": {"agree": 4, "disagree": 0}, "on_each_pair's_order": {"agree": 5, "disagree": 0, "too_close_to_tell": 1}, "mean_difference": 0.815, "mean_absolute_difference_as_percent_of_the_mean_size": 29.2, "mean_absolute_difference_in_changes_between_members_as_percent_of_their_mean_size": 9.4}}}, {"quantity": "the barrier to uniform reversal by the layered hexagonal structure, in meV per formula unit", "methods_and_checks": ["DFT, from structures that the learned potential PET-MAD proposed. Each semilocal functional has its own relaxations, and any other method is a single point on those of r²SCAN+rVV10. A film is a bulk cell, strained from its own composition's stress-free wurtzite phase. A barrier is its top over the starting state, so it leaves out the larger climb from any lower structure on the way. Barriers have no measured values. The nearest checks against measurements follow, for r²SCAN+rVV10. The steepest slope of a uniform reversal's energy against its polarisation, in stress-free cells, against alloy films' coercive fields: 4.0 times as large on 9 values (mark 50%). This missed our marks. In clamped AlScN it's 6 times. Films switch by nuclei and moving walls. That slope's relative changes, against those of coercive fields: the changes are 39% off; 12 of 14 go the right way. This met our marks."], "members": [{"member": "B", "r²SCAN+rVV10": 220.9, "r²SCAN": 229.1, "PBEsol": 181.5, "LDA": 178.7, "HSE06": 227.2}, {"member": "Y", "r²SCAN+rVV10": 131.5, "r²SCAN": 143.6, "PBEsol": 93.0, "LDA": 85.5, "HSE06": 128.9}, {"member": "La", "r²SCAN+rVV10": 215.7, "r²SCAN": 219.6, "PBEsol": 177.7, "LDA": 177.2, "HSE06": 215.8}, {"member": "Ga", "r²SCAN+rVV10": 206.1, "r²SCAN": 217.1, "PBEsol": 172.2, "LDA": 166.6, "HSE06": 208.4}], "agreement": {"margin": 2.0, "all methods": {"on_each_member's_sign": {"agree": 4, "disagree": 0}, "on_each_pair's_order": {"agree": 5, "disagree": 0, "too_close_to_tell": 1}}, "r²SCAN against r²SCAN+rVV10": {"on_each_member's_sign": {"agree": 4, "disagree": 0}, "on_each_pair's_order": {"agree": 6, "disagree": 0}, "mean_difference": 8.8, "mean_absolute_difference_as_percent_of_the_mean_size": 4.5, "mean_absolute_difference_in_changes_between_members_as_percent_of_their_mean_size": 9.9}, "PBEsol against r²SCAN+rVV10": {"on_each_member's_sign": {"agree": 4, "disagree": 0}, "on_each_pair's_order": {"agree": 6, "disagree": 0}, "mean_difference": -37.5, "mean_absolute_difference_as_percent_of_the_mean_size": 19.3, "mean_absolute_difference_in_changes_between_members_as_percent_of_their_mean_size": 6.1}, "LDA against r²SCAN+rVV10": {"on_each_member's_sign": {"agree": 4, "disagree": 0}, "on_each_pair's_order": {"agree": 5, "disagree": 0, "too_close_to_tell": 1}, "mean_difference": -41.6, "mean_absolute_difference_as_percent_of_the_mean_size": 21.5, "mean_absolute_difference_in_changes_between_members_as_percent_of_their_mean_size": 9.1}, "HSE06 against r²SCAN+rVV10": {"on_each_member's_sign": {"agree": 4, "disagree": 0}, "on_each_pair's_order": {"agree": 6, "disagree": 0}, "mean_difference": 1.53, "mean_absolute_difference_as_percent_of_the_mean_size": 1.5, "mean_absolute_difference_in_changes_between_members_as_percent_of_their_mean_size": 10.4}}}, {"quantity": "the barrier on the lowest free path found, in meV per formula unit", "methods_and_checks": ["DFT, from structures that the learned potential PET-MAD proposed. Each semilocal functional has its own relaxations, and any other method is a single point on those of r²SCAN+rVV10. A film is a bulk cell, strained from its own composition's stress-free wurtzite phase. A barrier is its top over the starting state, so it leaves out the larger climb from any lower structure on the way. On a free path the rows of atoms needn't reverse in step, so its barrier depends on the cell's size. The main method is r²SCAN+rVV10. The other methods have only the saddle that is highest in the main one. Barriers have no measured values. The nearest checks against measurements follow, for r²SCAN+rVV10. The steepest slope of a uniform reversal's energy against its polarisation, in stress-free cells, against alloy films' coercive fields: 4.0 times as large on 9 values (mark 50%). This missed our marks. In clamped AlScN it's 6 times. Films switch by nuclei and moving walls. That slope's relative changes, against those of coercive fields: the changes are 39% off; 12 of 14 go the right way. This met our marks."], "members": [{"member": "B", "note": "Its own record lists a doubt. The structure found as the free path's top lies no higher than an end of its path in PBEsol (47.1 meV per formula unit) and LDA (45.0 meV per formula unit), so it's no top there, and isn't given as a barrier.", "r²SCAN+rVV10": 75.0, "r²SCAN": 75.7, "HSE06": 78.1}, {"member": "Y", "r²SCAN+rVV10": 38.5, "r²SCAN": 38.8, "PBEsol": 33.0, "LDA": 31.9, "HSE06": 36.7}, {"member": "La", "r²SCAN+rVV10": 29.7, "r²SCAN": 26.0, "PBEsol": 28.3, "LDA": 29.9, "HSE06": 24.7}, {"member": "Ga", "r²SCAN+rVV10": 69.0, "r²SCAN": 66.8, "PBEsol": 65.0, "LDA": 67.2, "HSE06": 65.3}], "agreement": {"margin": 2.0, "all methods": {"on_each_member's_sign": {"agree": 4, "disagree": 0}, "on_each_pair's_order": {"agree": 5, "disagree": 0, "too_close_to_tell": 1}}, "r²SCAN against r²SCAN+rVV10": {"on_each_member's_sign": {"agree": 4, "disagree": 0}, "on_each_pair's_order": {"agree": 6, "disagree": 0}, "mean_difference": -1.23, "mean_absolute_difference_as_percent_of_the_mean_size": 3.3, "mean_absolute_difference_in_changes_between_members_as_percent_of_their_mean_size": 9.4}, "HSE06 against r²SCAN+rVV10": {"on_each_member's_sign": {"agree": 4, "disagree": 0}, "on_each_pair's_order": {"agree": 6, "disagree": 0}, "mean_difference": -1.85, "mean_absolute_difference_as_percent_of_the_mean_size": 6.4, "mean_absolute_difference_in_changes_between_members_as_percent_of_their_mean_size": 15.7}, "PBEsol against r²SCAN+rVV10": {"on_each_member's_sign": {"agree": 3, "disagree": 0}, "on_each_pair's_order": {"agree": 3, "disagree": 0}, "mean_difference": -3.63, "mean_absolute_difference_as_percent_of_the_mean_size": 7.9, "mean_absolute_difference_in_changes_between_members_as_percent_of_their_mean_size": 10.4}, "LDA against r²SCAN+rVV10": {"on_each_member's_sign": {"agree": 3, "disagree": 0}, "on_each_pair's_order": {"agree": 2, "disagree": 0, "too_close_to_tell": 1}, "mean_difference": -2.73, "mean_absolute_difference_as_percent_of_the_mean_size": 6.3, "mean_absolute_difference_in_changes_between_members_as_percent_of_their_mean_size": 17.3}}}, {"quantity": "the polarisation that reverses by the layered hexagonal structure, in μC/cm²", "methods_and_checks": ["DFT, from structures that the learned potential PET-MAD proposed. Each semilocal functional has its own relaxations, and any other method is a single point on those of r²SCAN+rVV10. A film is a bulk cell, strained from its own composition's stress-free wurtzite phase. The nearest checks against measurements follow, for r²SCAN+rVV10. The polarisation, against the remanent one of AlScN, AlBN, AlYN, AlGdN, GaScN and ZnMgO films: 7% off on 15 values (mark 10%); the changes are 37% off; 6 of 6 go the right way. This met our marks."], "members": [{"member": "B", "r²SCAN+rVV10": 94.1, "r²SCAN": 95.3, "PBEsol": 91.3, "LDA": 90.4}, {"member": "Y", "r²SCAN+rVV10": 81.4, "r²SCAN": 83.7, "PBEsol": 76.2, "LDA": 73.9}, {"member": "La", "r²SCAN+rVV10": 89.5, "r²SCAN": 89.8, "PBEsol": 87.2, "LDA": 87.8}, {"member": "Ga", "r²SCAN+rVV10": 106.0, "r²SCAN": 106.9, "PBEsol": 104.7, "LDA": 104.8}], "agreement": {"margin": 0.3, "all methods": {"on_each_member's_sign": {"agree": 4, "disagree": 0}, "on_each_pair's_order": {"agree": 6, "disagree": 0}}, "r²SCAN against r²SCAN+rVV10": {"on_each_member's_sign": {"agree": 4, "disagree": 0}, "on_each_pair's_order": {"agree": 6, "disagree": 0}, "mean_difference": 1.18, "mean_absolute_difference_as_percent_of_the_mean_size": 1.3, "mean_absolute_difference_in_changes_between_members_as_percent_of_their_mean_size": 8.0}, "PBEsol against r²SCAN+rVV10": {"on_each_member's_sign": {"agree": 4, "disagree": 0}, "on_each_pair's_order": {"agree": 6, "disagree": 0}, "mean_difference": -2.9, "mean_absolute_difference_as_percent_of_the_mean_size": 3.1, "mean_absolute_difference_in_changes_between_members_as_percent_of_their_mean_size": 15.6}, "LDA against r²SCAN+rVV10": {"on_each_member's_sign": {"agree": 4, "disagree": 0}, "on_each_pair's_order": {"agree": 6, "disagree": 0}, "mean_difference": -3.52, "mean_absolute_difference_as_percent_of_the_mean_size": 3.8, "mean_absolute_difference_in_changes_between_members_as_percent_of_their_mean_size": 26.7}}}]}